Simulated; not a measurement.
{"material": "Pmmn Ag₃Sn(001) on P6/mmm BaAg₅(10-10)", "family": "joints between two conductors", "design": {"substrate": "BaAg5", "film": "Ag3Sn", "fit": 1}, "method": "One abrupt interface between two stoichiometric slabs in vacuum, at 0 K, with the film strained to the substrate. Indices are on the axes of each space group's standard setting. Each crystal was relaxed beforehand in r²SCAN+rVV10 in VASP. The learned potential PET-MAD ranked its faces and endings, and with D3 chose the arrangement, and but for magnetic metals and some other magnets set the film's thinning and inner displacements and each slab's far face, which DFT holds as they are. r²SCAN+rVV10 in our DFT code (PAW, 480 eV, dipole correction) relaxed up to 6 Å on each side of the interface, and the same atoms of each slab alone, for up to three pairs of endings. The values are those of the pair with the highest work of separation less the cost of its two cuts, which is the potential's less what the bare slabs gain in DFT.", "check_against_measurements": {"summary": "The works were compared with published values for 30 pairs. The 6 pairs of solid elements, whose values rest on estimated surface energies, were 0.27 J/m² off (root mean square), but the 24 of a metal on a carbide, nitride or boride, mostly measured as liquid drops and then raised by 28% (the median by which the solid metals' calculated surface energies exceed their liquids' measured surface tensions), were 1.3 J/m² too high on average, and their differences hardly beat predicting none (1.15 against 1.26 J/m²). The work functions of 41 faces, nearly all of elements, were 0.31 eV off, and 0.11 eV too low on average. Works between other compounds, and the distance, are unchecked. About a fifth of the library was added after this comparison: most of its magnets, ordered alloys and semimetals, every crystal of over 24 atoms, and those with Pr, Nd or a noble gas.", "properties": {"work of separation": {"bar": "missed, with an error in a change of 1.18 J/m², against a bar of 0.45 and 1.44 for predicting no change", "least_change_taken_as_resolved": "1.45 J/m²"}, "contact potential": {"bar": "missed, with an error in a change of 0.41 eV, against a bar of 0.30 and 0.82 for predicting no change", "least_change_taken_as_resolved": "0.45 eV"}}}, "warnings": ["Nothing tests how far the two crystals would react in time, or whether this interface could be grown. Other faces, endings or oxygen contents can give very different values."], "substrate": {"formula": "BaAg5", "space_group": "P6/mmm", "lattice_lengths_A": [5.825, 5.825, 4.541], "face": "(10-10)", "cells_in_the_ending": 1, "outer_planes_before_relaxing": "Ag, Ag₂ at 0.8 Å, Ag at 1.7 Å", "on_the_relaxed_bare_face": "each element's outermost atom lies at a depth of 0.0 Å for Ag and 3.2 Å for Ba", "bare_work_function_eV": 4.16}, "film": {"formula": "Ag3Sn", "space_group": "Pmmn", "lattice_lengths_A": [4.764, 6.022, 5.165], "face": "(001)", "cells_in_the_ending": 1, "outer_planes_before_relaxing": "AgSn, Ag₂ at 0.9 Å, Ag₂ at 2.6 Å", "on_the_relaxed_bare_face": "each element's outermost atom lies at a depth of 0.0 Å for Sn and 0.3 Å for Ag", "note": "The lattice lengths are the unstrained crystal's, and the bare levels the strained film's.", "bare_work_function_eV": 4.5}, "fit": "1 cell of Ag₃Sn(001) on 1 of BaAg₅(10-10), with [100] along [0001], in 26.4 Å² and 42 atoms; the film is strained by −3.3% and −4.7% in the plane and +5.5% along its normal", "values": {"work_of_separation_J_per_m2": 1.75, "shortest_distance_across_A": 2.8, "contact_potential_eV": 0.34}, "standard_errors": {"work_of_separation_J_per_m2": 0.02, "contact_potential_eV": 0.69, "shortest_distance_across_A": 0.01}, "definitions": {"work_of_separation_J_per_m2": "The energy to part the interface into two relaxed slabs, with the film still strained.", "shortest_distance_across_A": "The shortest distance between an atom of the substrate and one of the film.", "contact_potential_eV": "The film's work function less the substrate's, on the bare faces that join.", "standard_errors": "Rough allowances for tied endings, a field in a slab, charge in r²SCAN's bands or a semimetal's gap on the k-mesh. They aren't statistical, and leave out the method's own error."}, "search": ["the learned potential PET-MAD, with D3's dispersion, relaxed 32 placings of 2 pairs of endings, and has a work of separation of 1.74 J/m² for this one", "BaAg₅ ends, before relaxing and in one cell of its face, in Ag, Ag₂ at 0.8 Å, Ag at 1.7 Å", "Ag₃Sn ends, before relaxing and in one cell of its face, in AgSn, Ag₂ at 0.9 Å, Ag₂ at 2.6 Å"], "other_endings": ["in the same DFT with BaAg₅ ending in BaAg, Ag at 1.7 Å, Ag₂ at 2.5 Å, which ranks 0.05 J/m² behind: contact potential +1.72 eV and work of separation 1.70 J/m², with a bare work function of 2.78 eV for BaAg₅ and Sn–Ag nearest across (its joined cell's furthest atom, of Ag, moved 0.15 Å)", "another pair of endings ties with the first, in this ranking or in the potential's alone, so its values could have come first"], "bonding": "shortest distance across 2.80 Å (Ag–Ag, the film's atom first); contacts within 1.17 times their covalent radii and 0.7 Å of both atoms' shortest: Ag–Ag 22.7 per nm² at 2.80–2.97 Å, Sn–Ag 7.6 per nm² at 2.87–2.88 Å", "structure": {"cell_A": [[4.541, 0.0, 0.0], [0.0, 5.825, 0.0], [0.0, 0.0, 43.2]], "symbols": "Ba Ag Ag Ag Ag Ag Ba Ag Ag Ag Ag Ag Ba Ag Ag Ag Ag Ag Sn Ag Ag Ag Ag Ag Ag Sn Sn Ag Ag Ag Ag Ag Ag Sn Sn Ag Ag Ag Ag Ag Ag Sn", "substrate_atoms": 18, "positions_from_the_learned_potential_A": [[0.0, 2.91, 6.77], [2.27, 5.82, 6.93], [4.54, 0.0, 8.59], [2.27, 1.48, 9.36], [2.27, 4.35, 9.36], [4.54, 2.91, 10.17], [0.0, 0.0, 11.88], [2.27, 2.91, 11.88], [0.0, 2.91, 13.56], [2.27, 4.37, 14.4], [2.27, 1.46, 14.4], [0.0, 5.82, 15.24], [0.01, 2.9, 16.91], [2.27, 5.82, 16.92], [4.54, 5.81, 18.79], [2.27, 1.49, 19.33], [2.27, 4.3, 19.32], [4.54, 2.89, 20.27], [4.54, 2.87, 36.43], [4.54, 5.78, 36.2], [2.27, 1.43, 35.4], [2.27, 4.3, 35.4], [4.54, 1.42, 33.67], [4.54, 4.31, 33.67], [2.26, 2.86, 32.77], [2.26, 5.78, 32.62], [4.54, 2.86, 30.96], [4.54, 5.78, 30.85], [2.27, 1.42, 29.94], [2.27, 4.31, 29.94], [4.54, 1.4, 28.23], [4.54, 4.33, 28.23], [2.27, 2.87, 27.32], [2.27, 5.78, 27.21], [4.54, 2.88, 25.52], [4.54, 5.79, 25.41], [2.27, 1.42, 24.5], [2.27, 4.32, 24.51], [4.54, 1.41, 22.78], [4.54, 4.37, 22.79], [2.27, 2.89, 21.93], [2.27, 5.8, 21.78]], "relaxed_positions_A": [[0.0, 2.91, 6.77], [2.27, 5.82, 6.93], [4.54, 0.0, 8.59], [2.27, 1.48, 9.36], [2.27, 4.35, 9.36], [4.54, 2.91, 10.17], [0.0, 0.0, 11.88], [2.27, 2.91, 11.88], [0.0, 2.91, 13.56], [2.27, 4.37, 14.4], [2.27, 1.46, 14.4], [0.0, 5.82, 15.24], [0.0, 2.91, 16.95], [2.27, 5.82, 16.93], [4.54, 5.81, 18.75], [2.27, 1.5, 19.33], [2.27, 4.29, 19.33], [4.54, 2.9, 20.3], [4.54, 2.88, 36.48], [4.54, 5.79, 36.24], [2.27, 1.44, 35.44], [2.27, 4.31, 35.44], [4.54, 1.43, 33.71], [4.54, 4.32, 33.71], [2.26, 2.87, 32.82], [2.27, 5.79, 32.67], [4.54, 2.88, 31.0], [4.54, 5.79, 30.9], [2.27, 1.43, 29.98], [2.27, 4.32, 29.98], [4.54, 1.41, 28.27], [4.54, 4.34, 28.28], [2.27, 2.88, 27.36], [2.27, 5.79, 27.26], [4.54, 2.88, 25.54], [4.54, 5.79, 25.43], [2.27, 1.43, 24.51], [2.27, 4.33, 24.52], [4.54, 1.41, 22.81], [4.54, 4.37, 22.82], [2.27, 2.89, 21.94], [2.27, 5.8, 21.77]], "largest_force_eV_per_A": 0.015}, "run_times": ["structure search with the learned potential PET-MAD and D3 (42 atoms): 95 s on 16 vCPUs (AMD EPYC).", "r²SCAN+rVV10 relaxation of a slab in our DFT code, 5 runs (18 to 42 atoms): 23 to 139 s each on 16 vCPUs (AMD EPYC, Intel Xeon).", "r²SCAN+rVV10 single point of a slab in our DFT code, 5 runs (18 to 42 atoms): 23 to 137 s each on 16 vCPUs (AMD EPYC, Intel Xeon)."]}